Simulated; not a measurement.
{"material": "amorphous SiO₂/largely crystalline HfO₂ with an oxide layer of 50% Be and 50% Ho, at 10.9×10¹⁴ cations/cm²", "family": "thinner and thicker dipole layers between amorphous silica and largely crystalline hafnia", "design": {"dopant": "Ho", "codopant": "Be", "share": 50, "cations": 12}, "added_cations_1e14_per_cm2": {"Be": 5.44, "Ho": 5.44}, "method": "Learned potentials made this structure. NEP89 quenched the two films, and PET-MAD relaxed them, and then, with every mass set to 25 u, melted the middle of the stack at 5000 K, held it at 3200 K for 4.5 ps, cooled it to 1400 K in 9 ps and then to 100 K, and relaxed it. r²SCAN in our DFT code at 500 eV (PAW, Γ point, dipole correction) then relaxed it for up to 12 steps, towards 0.12 eV/Å. Atoms tagged 0 stayed where the potentials put them, and those tagged 2 moved as one body. The undoped stacks' and crystalline oxides' values were calculated beforehand in our DFT code, with the same PAW files. A threshold shift is the vacuum step of a blank, which is the same stack with a layer of HfO₂, less this stack's. The learned potential is poor for open 4f shells, so it melted Y in place of Ho, and only the DFT relaxation tells the two apart. There Ho is trivalent, with its 4f electrons held in the core, so their levels are left out of the gap. The blank's layer has as many cations as this one. What HSE06 adds to the blank is taken from a blank with eight. No cell was tested for whether bonds still join the silica to the hafnia.", "check_against_measurements": "At this dose the method failed its check. With La, Al and Y, mean shifts from the blank were 0.37 V off, where predicting no shift gives 0.29, though the three came out in the measured order. From the stack with no layer, which wasn't the check's zero, they were 0.20 V off. The measured values were interpolated or scaled from other doses, and the other elements and quantities are unchecked at this one. No measured shift was compared for Be. No measured shift was compared for Ho.", "limits": "There is no silicon channel, gate metal or fixed charge, and the layer was put at the interface by hand. The potentials have no explicit long-range electrostatics. PET-MAD's energies favour large dipoles more than r²SCAN's do, so it probably exaggerates differences between layers. The slab's free faces can set its gap. The melt's height is fixed by an assumed volume for each oxide, which the added thickness mostly repeats.", "note": "This is one small glass. Its step scatters from glass to glass by 0.6 to 1.2 V, depending on the layer, so only the mean of many is a prediction. A state's shares are as our DFT code divides it among the atoms, and another division would give other shares.", "caution": "Some of these results are doubtful; see the notes after them.", "zero_of_the_shifts": "The blank only adds HfO₂ to HfO₂, which should shift nothing, yet its vacuum step lies 0.41 ± 0.05 V from that of the stack with no layer, for an unknown cause. So the zero of these shifts is unsure by about that much, and those from the blank were mostly more negative than the measured ones. This layer's mean shift is negative from the blank and positive from the stack with no layer, so the calculation doesn't show which way it moves a threshold.", "threshold_shift_of_all_cells_V": {"mean": -0.375, "standard_error": 0.075, "cells": 128, "mean_from_the_stack_with_no_layer": 0.035}, "r2SCAN": {"vacuum_step_hafnia_less_silica_eV": -0.389, "slab_gap_eV": 3.954, "highest_filled_state_shares": {"O": 0.95, "Si": 0.0, "Hf": 0.05, "Be": 0.0, "Ho": 0.0}, "lowest_empty_state_shares": {"O": 0.63, "Si": 0.19, "Hf": 0.04, "Be": 0.03, "Ho": 0.11}, "threshold_shift_V": -0.356, "largest_force_left_eV_per_angstrom": 0.108, "dopants": {"Be": {"effective_coordination_number": 2.95, "oxygen_bond_angstrom": 1.556, "share_of_its_oxygens_on_Si": 0.53, "share_of_its_oxygens_on_Hf": 0.4}, "Ho": {"effective_coordination_number": 5.39, "oxygen_bond_angstrom": 2.248, "share_of_its_oxygens_on_Si": 0.37, "share_of_its_oxygens_on_Hf": 0.67}}, "Si_O_Si_bridges": 41, "oxygens_on_one_Si": 14, "O_O_bonds": 0}, "structure_from_the_learned_potentials": {"cell_angstrom": [10.5, 10.5, 29.0], "elements": "O O O Si O Si O Si O O O Si Si O Si O Si O O Si O O O Si Si O O O Si Si O Si O Si O Si O Si O Si O O Si O Si O O O O Si O O O O O O O O O O Si O Si O Si O O O O O Si O Hf Hf O Hf O O O O O O Hf O Hf Hf O Hf O Hf O O O O O Hf Hf Hf O O Hf O Hf O O O O Hf Hf O O O Hf O O O Hf O O Hf O O O Hf O O O O O O Hf O Hf O O O Hf O O Hf O O Hf O O Be Ho O O O Ho O Be Be O O O Ho Be Ho O Be O Be O O Ho O Ho O O", "tags": "111010011010001111101001000000111001010101100100101101010011110010001110222112122122121111221112111212121121212122121122212221212111212212121221111111111111111111111111111", "positions_angstrom": [[2.846, 5.75, 9.86], [4.399, 5.682, 14.487], [4.318, 0.741, 9.706], [3.048, 6.274, 8.372], [5.912, 6.046, 9.896], [3.704, 4.766, 5.906], [3.866, 1.414, 7.417], [1.32, 1.907, 15.463], [0.0, 8.026, 12.838], [5.513, 8.206, 5.292], [7.518, 0.698, 16.348], [8.765, 9.824, 6.224], [5.03, 0.634, 8.234], [2.208, 0.648, 5.468], [2.896, 1.41, 10.232], [3.142, 1.557, 11.862], [5.626, 7.293, 8.879], [7.2, 8.766, 14.522], [8.56, 1.493, 9.751], [8.962, 6.721, 6.416], [1.985, 9.781, 12.742], [8.94, 5.704, 7.695], [10.147, 10.12, 5.38], [2.837, 5.292, 11.404], [7.987, 1.631, 8.211], [7.657, 6.452, 5.445], [0.04, 3.918, 8.853], [5.44, 9.821, 7.342], [5.764, 9.775, 5.735], [8.961, 4.293, 8.492], [7.797, 9.931, 11.125], [7.015, 8.567, 10.969], [9.781, 9.794, 9.296], [3.611, 1.467, 5.816], [2.461, 5.691, 5.304], [5.783, 9.053, 13.73], [8.666, 0.412, 7.414], [9.119, 0.151, 10.497], [1.766, 6.825, 7.55], [0.889, 9.7, 9.131], [6.324, 6.992, 7.489], [8.145, 4.614, 9.874], [3.451, 6.883, 13.936], [6.371, 1.542, 8.284], [6.106, 6.777, 5.884], [10.185, 10.452, 11.71], [8.414, 3.063, 7.562], [5.112, 5.533, 5.48], [1.723, 0.455, 9.702], [1.471, 6.856, 5.941], [6.17, 8.623, 9.616], [1.179, 8.626, 10.383], [4.819, 0.511, 5.14], [3.069, 6.598, 12.364], [8.879, 8.308, 6.821], [3.857, 4.162, 11.881], [3.632, 4.993, 7.527], [3.628, 3.132, 5.494], [2.034, 7.239, 14.631], [1.254, 4.736, 11.446], [0.751, 9.183, 11.922], [7.994, 7.212, 10.93], [1.202, 9.896, 5.886], [1.726, 8.403, 5.407], [7.268, 5.685, 10.705], [1.096, 9.805, 7.491], [4.09, 7.516, 8.57], [7.354, 10.024, 5.408], [1.256, 0.586, 16.457], [2.253, 2.869, 9.83], [0.81, 3.526, 10.294], [10.402, 6.494, 5.674], [4.105, 9.374, 23.426], [9.362, 9.37, 23.438], [5.252, 0.622, 23.86], [3.192, 9.425, 19.735], [1.705, 4.178, 20.196], [0.326, 2.37, 22.042], [4.162, 0.616, 20.007], [5.578, 5.873, 22.041], [5.248, 4.124, 23.855], [1.64, 7.664, 20.168], [4.101, 5.871, 23.426], [8.108, 2.37, 21.855], [5.93, 0.744, 17.747], [1.443, 0.622, 22.324], [7.034, 4.108, 20.224], [0.463, 7.736, 18.289], [9.866, 2.215, 17.942], [8.289, 5.818, 19.808], [0.329, 9.371, 22.043], [8.103, 5.873, 21.854], [1.616, 0.275, 20.208], [9.538, 4.257, 19.462], [4.163, 4.473, 19.432], [1.438, 7.62, 22.32], [6.24, 4.215, 14.05], [3.416, 2.482, 19.721], [9.783, 9.544, 18.096], [2.812, 0.626, 23.799], [0.58, 0.629, 18.539], [0.005, 7.616, 23.853], [2.775, 5.881, 19.766], [5.248, 7.622, 23.857], [5.019, 6.609, 16.943], [7.156, 9.153, 18.008], [8.066, 0.622, 23.817], [5.751, 7.683, 18.442], [4.102, 2.371, 23.428], [4.723, 2.287, 18.173], [2.851, 5.868, 21.837], [6.837, 6.117, 14.81], [1.439, 4.12, 22.321], [2.857, 9.382, 21.838], [5.0, 2.609, 13.678], [5.583, 9.374, 22.046], [8.446, 2.44, 19.696], [7.104, 6.064, 18.275], [2.808, 4.123, 23.794], [9.36, 2.367, 23.438], [0.323, 5.868, 22.038], [9.472, 7.489, 19.59], [8.063, 7.622, 23.811], [6.693, 4.122, 22.337], [0.005, 4.118, 23.856], [1.864, 2.266, 18.552], [2.855, 2.369, 21.837], [1.598, 3.3, 16.228], [2.809, 7.624, 23.789], [7.001, 0.555, 19.964], [8.33, 9.477, 19.75], [9.532, 0.692, 19.979], [9.357, 5.868, 23.437], [6.957, 7.743, 20.241], [8.062, 4.121, 23.811], [8.112, 9.379, 21.856], [0.646, 3.917, 17.996], [0.009, 0.619, 23.858], [4.173, 7.505, 19.675], [6.697, 0.623, 22.341], [1.923, 9.229, 18.046], [5.582, 2.372, 22.047], [6.692, 7.623, 22.338], [10.055, 5.936, 14.25], [6.144, 8.271, 12.306], [5.455, 6.3, 15.532], [8.475, 9.304, 16.304], [9.724, 4.62, 16.646], [4.581, 9.484, 17.934], [8.096, 3.47, 13.953], [8.429, 2.746, 16.127], [7.108, 5.262, 12.241], [9.892, 5.931, 15.886], [2.471, 0.679, 13.001], [6.355, 3.729, 15.933], [10.368, 2.731, 11.314], [5.359, 0.052, 13.544], [10.096, 3.672, 13.23], [3.991, 2.788, 12.511], [3.16, 9.841, 16.139], [10.363, 2.13, 14.727], [5.048, 1.227, 14.487], [9.93, 7.378, 16.508], [0.65, 7.086, 13.923], [2.437, 1.365, 14.38], [4.429, 8.241, 14.32], [5.835, 4.227, 18.027], [4.796, 0.724, 15.972], [8.172, 6.967, 13.42], [1.444, 5.903, 18.147], [7.268, 2.504, 18.119]]}, "structure_after_r2SCAN": {"cell_angstrom": [10.5, 10.5, 29.0], "elements": "O O O Si O Si O Si O O O Si Si O Si O Si O O Si O O O Si Si O O O Si Si O Si O Si O Si O Si O Si O O Si O Si O O O O Si O O O O O O O O O O Si O Si O Si O O O O O Si O Hf Hf O Hf O O O O O O Hf O Hf Hf O Hf O Hf O O O O O Hf Hf Hf O O Hf O Hf O O O O Hf Hf O O O Hf O O O Hf O O Hf O O O Hf O O O O O O Hf O Hf O O O Hf O O Hf O O Hf O O Be Ho O O O Ho O Be Be O O O Ho Be Ho O Be O Be O O Ho O Ho O O", "tags": "111010011010001111101001000000111001010101100100101101010011110010001110222112122122121111221112111212121121212122121122212221212111212212121221111111111111111111111111111", "positions_angstrom": [[2.8, 5.708, 9.82], [4.419, 5.522, 14.313], [4.319, 0.677, 9.686], [3.048, 6.274, 8.372], [5.892, 6.029, 9.858], [3.704, 4.766, 5.906], [3.866, 1.414, 7.417], [1.39, 1.661, 15.201], [0.014, 7.948, 12.788], [5.513, 8.206, 5.292], [7.627, 0.488, 16.056], [8.765, 9.824, 6.224], [5.03, 0.634, 8.234], [2.208, 0.648, 5.468], [2.884, 1.348, 10.155], [3.115, 1.498, 11.77], [5.627, 7.299, 8.871], [7.207, 8.58, 14.35], [8.526, 1.441, 9.758], [8.962, 6.721, 6.416], [2.099, 9.585, 12.559], [8.94, 5.704, 7.695], [10.147, 10.12, 5.38], [2.855, 5.19, 11.338], [7.987, 1.631, 8.211], [7.657, 6.452, 5.445], [0.04, 3.918, 8.853], [5.44, 9.821, 7.342], [5.764, 9.775, 5.735], [8.961, 4.293, 8.492], [7.847, 9.853, 11.166], [7.074, 8.498, 10.919], [9.76, 9.768, 9.272], [3.611, 1.467, 5.816], [2.461, 5.691, 5.304], [5.793, 8.895, 13.576], [8.666, 0.412, 7.414], [9.137, 0.113, 10.505], [1.766, 6.825, 7.55], [0.862, 9.635, 9.108], [6.324, 6.992, 7.489], [8.11, 4.554, 9.84], [3.472, 6.744, 13.844], [6.371, 1.542, 8.284], [6.106, 6.777, 5.884], [10.248, 10.368, 11.673], [8.414, 3.063, 7.562], [5.112, 5.533, 5.48], [1.73, 0.354, 9.693], [1.471, 6.856, 5.941], [6.241, 8.618, 9.56], [1.132, 8.498, 10.285], [4.819, 0.511, 5.14], [3.072, 6.499, 12.277], [8.879, 8.308, 6.821], [3.905, 4.06, 11.734], [3.632, 4.993, 7.527], [3.628, 3.132, 5.494], [2.061, 7.112, 14.543], [1.293, 4.598, 11.404], [0.775, 9.058, 11.843], [8.044, 7.137, 10.843], [1.202, 9.896, 5.886], [1.726, 8.403, 5.407], [7.254, 5.654, 10.642], [1.096, 9.805, 7.491], [4.09, 7.516, 8.57], [7.354, 10.024, 5.408], [1.276, 0.339, 16.172], [2.256, 2.789, 9.698], [0.837, 3.438, 10.23], [10.402, 6.494, 5.674], [4.205, 9.139, 23.047], [9.462, 9.134, 23.059], [5.351, 0.386, 23.481], [3.317, 9.182, 19.372], [1.788, 3.967, 19.798], [0.425, 2.134, 21.662], [4.291, 0.375, 19.603], [5.677, 5.638, 21.662], [5.348, 3.888, 23.476], [1.743, 7.426, 19.782], [4.201, 5.635, 23.046], [8.207, 2.134, 21.476], [6.018, 0.532, 17.464], [1.542, 0.386, 21.944], [7.142, 3.886, 19.847], [0.594, 7.515, 17.93], [9.957, 1.996, 17.616], [8.416, 5.594, 19.444], [0.428, 9.136, 21.664], [8.203, 5.637, 21.475], [1.745, 0.052, 19.845], [9.651, 4.029, 19.118], [4.28, 4.214, 19.183], [1.537, 7.384, 21.94], [6.324, 4.01, 13.853], [3.512, 2.243, 19.367], [9.903, 9.314, 17.768], [2.911, 0.39, 23.42], [0.664, 0.414, 18.223], [0.104, 7.38, 23.474], [2.904, 5.653, 19.385], [5.347, 7.386, 23.478], [5.011, 6.192, 16.808], [7.29, 8.879, 17.64], [8.166, 0.386, 23.438], [5.864, 7.436, 18.123], [4.202, 2.135, 23.049], [4.828, 2.094, 17.839], [2.95, 5.632, 21.457], [6.867, 5.905, 14.689], [1.539, 3.884, 21.942], [2.956, 9.147, 21.459], [5.047, 2.445, 13.48], [5.682, 9.139, 21.667], [8.557, 2.218, 19.348], [7.253, 5.839, 17.908], [2.908, 3.887, 23.415], [9.459, 2.131, 23.059], [0.422, 5.633, 21.659], [9.592, 7.253, 19.217], [8.162, 7.386, 23.432], [6.793, 3.886, 21.958], [0.104, 3.883, 23.476], [1.962, 2.04, 18.191], [2.955, 2.134, 21.458], [1.682, 3.085, 15.888], [2.908, 7.388, 23.41], [7.095, 0.3, 19.578], [8.441, 9.233, 19.385], [9.624, 0.457, 19.649], [9.457, 5.632, 23.058], [7.065, 7.504, 19.869], [8.161, 3.885, 23.432], [8.211, 9.144, 21.476], [0.757, 3.704, 17.681], [0.109, 0.383, 23.479], [4.294, 7.273, 19.374], [6.797, 0.387, 21.961], [2.049, 8.99, 17.685], [5.682, 2.136, 21.668], [6.792, 7.387, 21.959], [10.111, 5.736, 13.991], [6.134, 8.087, 12.172], [5.475, 6.013, 15.39], [8.604, 9.138, 15.996], [9.809, 4.381, 16.32], [4.701, 9.21, 17.59], [8.169, 3.274, 13.704], [8.506, 2.506, 15.864], [7.096, 5.204, 12.156], [9.948, 5.708, 15.609], [2.597, 0.468, 12.839], [6.452, 3.484, 15.695], [10.418, 2.588, 11.213], [5.371, -0.118, 13.287], [10.182, 3.53, 13.13], [4.022, 2.686, 12.369], [3.225, 9.647, 15.834], [10.444, 1.865, 14.448], [5.084, 1.052, 14.253], [10.001, 7.174, 16.151], [0.666, 6.965, 13.828], [2.59, 1.069, 14.238], [4.442, 8.111, 14.215], [5.94, 4.012, 17.78], [4.886, 0.502, 15.711], [8.19, 6.796, 13.342], [1.552, 5.679, 17.764], [7.361, 2.282, 17.799]]}, "notes_on_the_results": {"known_limit": "Where our DFT code holds a lanthanide's 4f shell in the core, it uses pslibrary's PAW files with an added f projector. That projector was set by agreement with VASP, so a repeat in VASP isn't wholly independent. "}, "run_times": ["melt and quench of 2 cells with the learned potential PET-MAD, 64 runs (171 atoms): 2,297 to 5,352 s each on 4 vCPUs (AMD EPYC, Intel Xeon).", "r²SCAN relaxation in our DFT code, 128 runs (171 atoms): 134 to 730 s each on 16 vCPUs (AMD EPYC, Intel Xeon).", "HSE06 single point in our DFT code, 4 runs (171 atoms): 404 to 484 s each on 16 vCPUs (AMD EPYC)."]}